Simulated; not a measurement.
{"formula": "Mg3Zr5", "space_group": "Cmmm", "property": "Bader charges", "method": {"name": "r²SCAN, with Bader's analysis of the density", "program": "our DFT code", "known_error": "In our tests on over 100 crystals, our DFT code's and VASP's mean charges of an element differed by 0.01 e in the median, and by about 0.3 e at most, in perchlorates, where our DFT code's match a calculation with all the electrons."}, "notes": ["Sites are numbered by element in the order of the structure's list, and are given only where an element's atoms differ by 0.05 e or more.", "A Bader charge is not an oxidation state: in a salt it's usually smaller, and in an alloy it also counts how the atoms share the space.", "Our own script averages the atoms' charges, and gives any maximum of the density on a bond between two like atoms of a non-metal or metalloid to those atoms.", "Electrons between the atoms, as in an electride, count as an atom's unless the density has a maximum there."], "caution": "The crystal's structure or ground state is in some doubt; see the notes after the results.", "values": {"mean_charges_e": {"Mg": 1.27, "Zr": -0.76}, "charges_of_unlike_sites_e": {"Mg1": 1.11, "Mg2": 1.35, "Zr1": -0.32, "Zr2": -1.01, "Zr3": -0.75}, "mean_basin_volumes_Å3": {"Mg": 8.4, "Zr": 30.8}}, "structure": {"cell": {"a": 8.314, "b": 9.606, "c": 4.486}, "sites": [["Mg", "2a", 0, 0, 0], ["Mg", "4h", 0.2265, 0, 0.5], ["Zr", "2b", 0.5, 0, 0], ["Zr", "4e", 0.25, 0.25, 0], ["Zr", "4j", 0, 0.2823, 0.5]], "relaxed_in": "r²SCAN", "starting_structure": "a calculated one from the Alexandria database"}, "ground_state": {"method": "r²SCAN", "program": "our DFT code", "energy_above_hull_meV_per_atom": 88, "magnetic_order": "antiferromagnetic"}, "notes_on_the_results": {"notes": ["The remaining notes are on the crystal's structure and ground state.", "Another structure of this formula, one from Alexandria in space group Pmm2, lies 34 meV per atom below the crystal.", "DFT often gives a metal weak moments that the real one lacks, so this one's may not be real."]}, "run_times": {"this_property": ["Our DFT code, r²SCAN single point with Bader charges (16 atoms, 256 k-points, spin-polarised): 70 s on 16 vCPUs (Intel Xeon)."]}}